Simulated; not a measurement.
{"formula": "Sc6MnSn2", "space_group": "P-62m", "property": "relaxed structure and formation energy", "method": {"name": "r²SCAN", "program": "dft", "known_error": "On magnetic metals in our tests, it missed measured formation enthalpies by 0.08 eV per atom and volumes by 2% on average. Its competing phases and elements may have used any of our builds. Put on one zero, their energies agreed within 0.13 meV per atom in nine of ten, but about one magnetic run in fifty ended in another state."}, "notes": ["A learned potential took the relaxation's first steps, and DFT finished it. No distortion of lower symmetry was looked for, except any that an order of spins or orbitals brings, so the crystal may be unstable against one.", "The values with spin–orbit coupling rest on a further run, with no atom moved and the spins started along c. All the others leave it out.", "The hull is built from a list of measured and predicted phases of these elements, in the same method. Most of those were relaxed by a learned potential and then loosely by DFT, which in a few left the potential's cell as it was.", "In our tests the cohesive energies of 22 transition metals missed by 0.4 eV per atom on average, and a compound carries its elements' errors in proportion.", "The states at the Fermi level are averaged over about 0.1 eV.", "A label such as Sc1 counts that element's sites, in the structure's order.", "Our list of phases has no other structure of this formula, so none was compared.", "r²SCAN puts grey tin, the reference for Sn, about 0.1 eV per atom too far below white tin, the metal (against the real difference in Mehl et al., arXiv:2010.07168). So a metal's formation energy can be about 0.1 eV too high for each Sn atom, as our fit to measured intermetallics also finds, with a wide scatter. That changes its energy above the hull only where elemental Sn is a competing phase.", "r²SCAN can give a metal moments that are too large, or that the real one lacks, and can choose the wrong order."], "structure": {"cell": {"a": 7.732, "c": 3.997}, "sites": [["Sc", "3f", 0.4013, 0, 0], ["Sc", "3g", 0.757, 0, 0.5], ["Mn", "1a", 0, 0, 0], ["Sn", "2d", "1/3", "2/3", 0.5]], "relaxed_in": "r²SCAN", "before_relaxation": {"source": "a calculated one from the Alexandria database", "space_group": "P-62m", "cell": {"a": 7.8, "c": 3.82}, "sites": [["Sc", "3f", 0.388, 0, 0], ["Sc", "3g", 0.7627, 0, 0.5], ["Mn", "1a", 0, 0, 0], ["Sn", "2d", "1/3", "2/3", 0.5]]}}, "values": {"formation_energy_eV_per_atom": -0.458, "energy_above_hull_meV_per_atom": 16, "cohesive_energy_eV_per_atom": 4.23, "band_gap_eV": 0.0, "states_at_fermi_level_per_eV_per_atom": 0.69, "unenhanced_sommerfeld_coefficient_mJ_per_K2_per_mol_of_atoms": 1.64, "density_g_per_cm3": 4.51, "volume_Å3_per_atom": 22.99, "magnetic_order": "ferrimagnetic", "kind_of_order_is_decided_in_this_method": true, "net_moment_μB_per_formula_unit": 0.27, "formation_energy_with_spin_orbit_eV_per_atom": -0.459, "band_gap_with_spin_orbit_eV": 0.0, "states_at_fermi_level_with_spin_orbit_per_eV_per_atom": 0.71, "dimensions_of_bonding": 3, "is_polar": false, "nearest_neighbours_Å": {"Sc–Mn": 2.74, "Sc–Sn": 2.99}, "neighbours": {"Sc1": "4 Sn at 3.09 Å, 1 Mn at 3.10 Å and 6 Sc (4 at 3.37 and 2 at 3.40 Å)", "Sc2": "2 Mn at 2.74 Å, 2 Sn at 2.99 Å and 8 Sc (2 at 3.25, 4 at 3.37 and 2 at 3.40 Å)", "Mn": "9 Sc (6 at 2.74 and 3 at 3.10 Å) [tricapped trigonal prism]", "Sn": "9 Sc (3 at 2.99 and 6 at 3.09 Å)"}, "shortest_distances_of_other_pairs_Å": {"Mn–Mn": 4.0, "Sn–Sn": 4.0}, "lowest_mixture_of_other_formulas": [{"formula": "Sc3Sn", "space_group": "P6_3/mmc", "share_of_atoms": 0.722, "formation_energy_eV_per_atom": -0.509, "structure_is_from": "the Materials Project"}, {"formula": "ScMn2", "space_group": "Fd-3m", "share_of_atoms": 0.167, "formation_energy_eV_per_atom": -0.138, "structure_is_by_analogy": true}, {"formula": "Sc5Sn3", "space_group": "P6_3/mcm", "share_of_atoms": 0.111, "formation_energy_eV_per_atom": -0.753, "structure_is_from": "the Materials Project"}], "energy_above_that_mixture_meV_per_atom": 16}, "notes_on_the_results": {"notes": ["The formation energy is relative to hcp Sc (ferromagnetic in r²SCAN, unlike the real metal; the moments lower that metal by about 40 meV per Sc atom), antiferromagnetic δ-Mn (lower in r²SCAN than its usual form) and grey Sn."]}, "run_times": {"relaxation_and_ground_state": ["The learned potential PET-OMat, first guess at the structure, which DFT may not use (9 atoms): 11 s on 4 vCPUs (AMD EPYC).", "r²SCAN single point, 2 runs (9 atoms, spin-polarised): 63 s (54 k-points) and 2.0 min (250 k-points, light settings) on 4 vCPUs (Intel Xeon).", "r²SCAN relaxation, 6 runs (spin-polarised): from 14 s (9 atoms, 250 k-points, 2 steps) to 81 s (18 atoms, 5×5×5 k-mesh, 6 steps) on 16 vCPUs (AMD EPYC), summing to 4.8 min.", "r²SCAN single point, 4 runs (spin-polarised): from 24 s (18 atoms, 3×3×3 k-mesh) to 56 s (9 atoms, 480 k-points, light settings) on 4 vCPUs, summing to 2.7 min.", "r²SCAN single point, 6 runs (spin-polarised): from 17 s (18 atoms, 5×5×5 k-mesh, light settings) to 71 s (36 atoms, 120 k-points, light settings) on 16 vCPUs (AMD EPYC), summing to 3.4 min.", "r²SCAN single point with band energies (9 atoms, 637 k-points, bands at 128 k-points, spin-polarised): 28 s on 16 vCPUs (AMD EPYC).", "r²SCAN single point with density of states (9 atoms, 128 k-points, 1,024-point k-mesh for the density of states, spin-polarised): 17 s on 16 vCPUs (AMD EPYC).", "r²SCAN+SOC single point with density of states (9 atoms, 128 k-points, 1,024-point k-mesh for the density of states): 41 s on 16 vCPUs (AMD EPYC).", "Together these used 3.0 vCPU-hours."]}}